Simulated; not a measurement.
{"formula": "SrZnGa3", "space_group": "I-4m2", "property": "plasma frequency and Fermi velocity", "method": {"name": "r²SCAN", "program": "The DFT code and BoltzTraP2 26.3.1", "known_error": "In our tests on 28 metals, its plasma frequencies missed the measured ones by 13% in the median and were mostly too high, most of all in the magnets Fe and FeSn, at 1.7 and 2.6 times the measured."}, "notes": ["BoltzTraP2 interpolated the bands from 444 irreducible k-points. The sums over the Fermi surface are at 300 K, without spin–orbit coupling. The plasma frequency is Drude's, unscreened. All electrons are taken to have one mean free path λ, which isn't calculated. Correlations that make electrons heavier are left out."], "values": {"plasma_frequency_eV": 4.97, "rms_fermi_velocity_1e5_m_per_s": 8.81, "resistivity_times_mean_free_path_1e-16_ohm_m2": 18.6, "lowest_plasma_frequency_eV": 3.57, "highest_plasma_frequency_eV": 5.54, "resistivity_times_mean_free_path_along_best_axis_1e-16_ohm_m2": 15.7, "resistivity_times_mean_free_path_along_worst_axis_1e-16_ohm_m2": 29.5}, "structure": {"cell": {"a": 4.321, "c": 10.909}, "sites": [["Sr", "2a", 0, 0, 0], ["Zn", "2c", 0, 0.5, 0.25], ["Ga", "2d", 0, 0.5, 0.75], ["Ga", "4e", 0, 0, 0.3835]], "relaxed_in": "r²SCAN", "starting_structure": "a calculated one from the Alexandria database"}, "ground_state": {"method": "r²SCAN", "program": "dft", "energy_above_hull_meV_per_atom": 0, "magnetic_order": "none"}, "notes_on_the_results": {"notes": ["The plasma frequency is 5.54 eV in the ab plane and 3.57 along c, with a root mean square of 4.97. On their own k-mesh, these sums have 0.25 states per eV and atom at the Fermi level.", "The resistivity times λ is 15.7 × 10⁻¹⁶ Ω m² in the ab plane and 29.5 along c, with a harmonic mean of 18.6."]}, "run_times": {"this_property": ["r²SCAN single point with band energies, 4 runs (5 atoms, 512 k-points): from 15 s (bands at 89 k-points) to 30 s (bands at 320 k-points) on 4 vCPUs (AMD EPYC), summing to 97 s.", "r²SCAN single point with band energies (5 atoms, 512 k-points, bands at 444 k-points): 13 s on 16 vCPUs (AMD EPYC).", "BoltzTraP2, band interpolation and Boltzmann transport, 3 runs (5 atoms, 3 bands): from 7 s (89 irreducible k-points) to 9 s (444 irreducible k-points) on 4 vCPUs (AMD EPYC), summing to 24 s.", "Together these used 12 vCPU-minutes."]}}